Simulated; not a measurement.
{"formula": "SrBOF3", "space_group": "P2_1/c", "property": "band gap under pressure", "method": {"name": "r²SCAN, from cells of slightly less and more volume with the shape and atoms relaxed, at 0 K", "program": "dft", "known_error": "In our tests of r²SCAN on nine mostly stiff crystals without moments, the gap's dE/d ln V was on average 1.0 eV from the measured one and its dE/dP 7 meV per GPa, though a soft crystal's error per GPa can be many times that."}, "notes": ["The remaining notes are on the crystal's structure and ground state.", "The gap of a halide in r²SCAN is typically 25 to 35% too narrow, by our tests."], "structure": {"cell": {"a": 4.451, "b": 14.606, "c": 4.268, "beta": 91.28}, "sites": [["Sr", "4e", 0.229, 0.0875, 0.2586], ["B", "4e", 0.267, 0.7069, 0.6694], ["O", "4e", 0.196, 0.7138, 0.3445], ["F", "4e", 0.1248, 0.6244, 0.7772], ["F", "4e", 0.2715, 0.5068, 0.2571], ["F", "4e", 0.4133, 0.1859, 0.7814]], "relaxed_in": "r²SCAN", "starting_structure": "a guess, made by putting other elements into another crystal's structure, and relaxing or resizing it with learned potentials"}, "values": {"gap_slope_with_pressure_meV_per_GPa": 198, "gap_slope_with_log_volume_eV": -9.72, "least_direct_gap_slope_with_log_volume_eV": -11.2, "hydrostatic_bulk_modulus_GPa": 49.0}, "ground_state": {"method": "r²SCAN", "program": "dft", "energy_above_hull_meV_per_atom": 4, "band_gap_eV": 7.73, "magnetic_order": "none"}, "notes_on_the_results": {"notes": ["With 2% less and more volume (steps of 0.02 in ln V), and the shape and atoms relaxed, the pressure changes by +1.03 and −0.94 GPa, which is a bulk modulus of 49.0 GPa. Each 1% of volume changes a by 0.44%, b by 0.55% and c by 0.00%, and the angles too.", "The r²SCAN gap changes by +198 meV when squeezed and by −191 meV when stretched, so dE/d ln V is −9.72 eV and dE/dP is 198.2 meV per GPa.", "The least direct gap changes by +230 meV when squeezed and by −219 meV when stretched, so its dE/d ln V is −11.22 eV and its dE/dP is 228.8 meV per GPa."]}, "run_times": {"this_property": ["r²SCAN relaxation in a fixed cell, 7 runs (24 atoms, 140 k-points): from 15 s (2 steps) to 29 s (6 steps) on 16 vCPUs (AMD EPYC), summing to 2.8 min.", "r²SCAN single point with band energies, 3 runs (24 atoms, 32 k-points, bands at 57 k-points): 10 to 11 s each on 16 vCPUs (AMD EPYC), summing to 32 s.", "Together these used 53 vCPU-minutes."]}}